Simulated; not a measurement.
{"film": "amorphous In–Zn oxide (In:Zn = 2:1)", "defect": "one added H", "series": "Added H atoms in amorphous In–Zn oxide (In:Zn = 2:1), from site to site", "method": "Plane-wave PAW DFT in our DFT code, at the one k-point (¼, ¼, ¼) and at the film's own fixed lattice. r²SCAN found the structures, with the middle of a smooth cutoff at 330 eV in the searches and then at 540 eV. HSE06, DD-PBE0 and HISS are single points at those structures, at 510 eV. DD-PBE0 has 1/ε∞ = 0.246 of exact exchange, by the film's calculated ε∞, and HISS is a double range-separated hybrid. An even number of electrons was relaxed without spin, and then tested for a lower magnetic state in r²SCAN, but in the hybrids only at saddles with a narrow gap. \"HSE06, relaxed\" is no single point, but has each structure converged again in HSE06. At each charge DFT relaxed starting structures about the site, and for a full shell that stayed there a learned potential proposed more. The lowest form at the site was taken, which needn't be the lowest in the cell. Where hops were searched, it then settled, step by step, into any lower minimum that it reaches with its electrons kept, either over less than 0.2 eV or, if that minimum is no hop away, by a way no higher than its lowest hop. Values are for the settled form unless they say otherwise. H was searched throughout one sphere, of radius 3.5 Å about an O, so its forms lie at different places. At +1 it's a hydroxyl. At −1 it was searched as H⁻ on metal, and separately as a hydroxyl beside two electrons that metals trap within 4.2 Å of the H, and a level takes the lower of those in each method unless it says otherwise. That second search mostly began by drawing two metals together as the O between them made way. It had no learned potential, hops or settling, so how fast its form arises is unknown, and charge 0 wasn't started from it. A hop moves an O or H by over 1.5 Å to another site, or changes what an H is bonded to. It keeps any trapped electrons at every minimum and saddle on its way, and in r²SCAN has a barrier back of at least 0.15 eV. Its barrier is r²SCAN's highest saddle over the start, with no zero-point energy or correction for images. Where it has several, those within 0.1 eV of that one were tested too, and some lower ones, as where its prefactor is large. Its rate adds the waiting time over any of them that lengthens the wait by a quarter or more in some method. An untested one may still be the slowest. A rate is along that one way, and counts no time in any minimum but the start. A hop's end may fall further. A single hop may be undone, so these aren't the activation energies of diffusion. Climbing-image nudged elastic bands (NEBs) ran towards the likeliest neighbouring minima. A saddle was sought at each hump, and any that converged was relaxed down both sides, until saddles, or NEBs with no hump, joined the two ends, or a few rounds had run. The lowest hops found are given, with each sort of end in turn. Rates are from harmonic transition-state theory with quantum modes and no thermal expansion, times Skodje and Truhlar's tunnelling factor for a parabolic barrier. A prefactor is one saddle's rate divided by exp(−barrier/kT), so it includes the zero-point energy, which the barrier leaves out. Every method's rate has r²SCAN's prefactor, in which any other mode within 15 cm⁻¹ of zero counts as 15. The modes are the whole cell's, at the lower cutoff. Structures and charges are r²SCAN's. In, Ga and Zn count as bonded to O within 2.65, 2.35 and 2.5 Å, and to H within 2.45, 2.2 and 2.25. A bond to O is broken or made if it passes that by 0.15 Å on both sides. Coordinates are in Å from the O, the vacant site, the H or the middle of two H.", "film's_making": "The film is modelled by 8 cubic, periodic and stoichiometric cells of 168 atoms, with no surface and no hydrogen of their own. A learned potential cooled each from a melt, at 30 K/ps from 1,900 to 700 K, at no pressure. Most compositions were cooled more slowly, but those like this one then tend to crystallise. r²SCAN relaxed the cells to zero pressure, though a cube keeps a shear stress of about 1 GPa, and aged them: it put a vacancy (neutral, and +2) or a proton at each O, or a hydride beside each metal atom, relaxed, undid that and relaxed again, and kept any form that was over 0.04 eV lower with no O–O or metal–metal bond. A wider search can still find lower ones. A sputtered or ALD film isn't made so, and its structure may differ.", "known_errors": "At 34 sites r²SCAN's search was repeated with twice the effort and another seed. Of their 50 lowest barriers, 37 stayed within 0.05 eV. The rest moved by a median of 24%, and three several-fold, mostly as the defect began in another form. At the full cutoff and with opposite finite differences, 12 hops' r²SCAN prefactors moved by 0.08 of a decade (root mean square; 20%), but the harmonic approximation itself wasn't tested. Converged again in cells eight times as large, in r²SCAN at the lower cutoff, 61 barriers moved by 0.10 eV (root mean square; 12% of their mean), and most where the defect rearranges the film widely. Nine more had saddles whose filled level lay over r²SCAN's conduction edge or within 0.3 eV of it, and at least four of those ionised. Even with their electrons kept at the defect, the nine fell by 25% on average (17% in HSE06 at those structures), and two by over 75%. At the same structures, 31 r²SCAN barriers differed in VASP by 0.05 eV (root mean square; 6%). Against the RPA at the same structures, 36 barriers of defects with H were on average 12% lower in r²SCAN, and 7 to 8% in HSE06 and DD-PBE0, while HISS's scattered by 12%. For 24 of bare vacancies, the root mean square difference was 5% in HSE06 and DD-PBE0, 10% in r²SCAN and 14% in HISS. ", "lab_check": "We found no measurement of single hops in a film, or of H⁻'s, so only H⁺'s long-range diffusion was tested. For H⁺ in crystalline In₂O₃, HSE06's diffusivity at 450 °C was 6 times the measured one, within our bar of 30 times, but its activation energy was 44% (0.21 eV) too high, which misses our bar of 25%. In amorphous InGaZnO₄, HSE06's diffusivity (a geometric mean of eight cells) was off from four measured ones by a factor of 12 (from the logarithms' root mean square), within the bar of 30, being about 12 times too low at 100 °C and 19 times too high at 400. Its activation energy was 54% (0.44 eV) over the slope through those four, which misses the bar of 25%, and the other methods' were 46 to 68% over. The search was widened after the first comparison, in which HSE06 had a factor of 14 and 61%. The four are from one study, by way of a later paper's figure, of films rich in H whose ratio we took to be 1:1:1, and don't lie on one line: deuterium's slope up to 200 °C is 0.89 eV, and H's from 300 °C is 1.29. In crystalline ZnO, where we set no bar as measured slopes disagree, HSE06's diffusivity at 300 °C was about 85 times two measured ones, which traps may lower. Models of films' anneals and transistors' drift that were built on like calculations have missed their tests against measurements.", "cell": {"atoms": "In48 Zn24 O96", "side_Å": 13.08, "film's_density_g/cm³": 6.48}, "site": "cell 8, site 113, an O that was chosen at random, apart from its cell's others", "charges": [{"charge": "+1", "start": {"hydrogen_is": "a hydroxyl", "hydrogen": [{"nearest_O_Å": 0.983, "next_O_Å": 1.95, "between_those_O_Å": 2.91, "nearest_O's_metals": "In at 2.22 Å (6 O), In at 2.25 Å (6 O), In at 2.37 Å (6 O)", "Bader_charge_e": 0.61}]}, "search": "15 relaxations at neighbouring places, 21 NEBs and 17 saddles", "hops": [{"hop": "the proton moves to another O", "saddles_on_the_way": 1, "H_moves_Å": [1.44], "film's_change": {"furthest_move": "Zn by 0.72 Å", "move_over_0.5_Å": "1 Zn, 2 In and 1 O", "bonds_broken": "1 In–O and 1 Zn–O", "bonds_made": "2 In–O and 1 Zn–O"}, "saddle": {"its_unstable_mode_moves_most": "H", "hydrogen": [{"nearest_O_Å": 1.238, "next_O_Å": 1.24, "between_those_O_Å": 2.42, "nearest_O's_metals": "In at 2.16 Å (6 O), In at 2.18 Å (6 O), In at 2.24 Å (6 O)", "Bader_charge_e": 0.6}], "atoms_within_3.5_Å_of_the_moving_H_xyz": "H 0.00 0.00 0.00; O 0.75 -0.16 0.97; O -1.02 0.39 -0.58; In -1.22 -0.37 1.85; Zn -0.16 2.14 -0.78; O 0.83 -1.47 -1.93; O -1.56 -2.11 0.62; In 1.29 1.78 1.93; In -0.58 -0.22 -2.89; In -0.35 -2.87 -0.96; O 1.47 2.76 0.06; In -2.96 -0.83 -0.60; O -0.70 1.55 2.65; O 0.30 1.70 -2.66; In 2.56 -0.92 1.93; O -1.94 -1.79 -2.19", "imaginary_wavenumber_cm⁻¹": 1171}, "end": {"hydrogen_is": "a hydroxyl", "hydrogen": [{"nearest_O_Å": 0.993, "next_O_Å": 1.81, "between_those_O_Å": 2.66, "nearest_O's_metals": "Zn at 2.00 Å (4 O), In at 2.31 Å (6 O), In at 2.46 Å (6 O)", "Bader_charge_e": 0.6}]}, "end_over_the_start_eV": {"r²SCAN": 1.07, "HSE06": 0.98, "DD-PBE0": 0.99, "HISS": 0.9, "HSE06, relaxed": 0.97}, "barrier_eV": {"r²SCAN": 1.29, "HSE06": 1.25, "DD-PBE0": 1.26, "HISS": 1.26, "HSE06, relaxed": 1.25}, "barrier's_range_across_methods": {"eV": 0.04, "percent_of_their_mean": 3}, "zero-point_change_eV": -0.1, "rates": {"100 °C": {"prefactor_THz": 810.0, "log10_of_the_rate_per_second": {"r²SCAN": -2.5, "HSE06": -2.0, "DD-PBE0": -2.2, "HISS": -2.1, "HSE06, relaxed": -1.9}, "range_in_decades": 0.5, "H's_rate_over_D's": 5.0}, "250 °C": {"prefactor_THz": 250.0, "log10_of_the_rate_per_second": {"r²SCAN": 2.0, "HSE06": 2.3, "DD-PBE0": 2.2, "HISS": 2.3, "HSE06, relaxed": 2.4}, "range_in_decades": 0.4, "H's_rate_over_D's": 3.1}, "400 °C": {"prefactor_THz": 130.0, "log10_of_the_rate_per_second": {"r²SCAN": 4.5, "HSE06": 4.7, "DD-PBE0": 4.7, "HISS": 4.7, "HSE06, relaxed": 4.8}, "range_in_decades": 0.3, "H's_rate_over_D's": 2.5}}}, {"hop": "the proton moves to another O", "saddles_on_the_way": 1, "H_moves_Å": [2.89], "film's_change": {"furthest_move": "Zn by 0.83 Å", "move_over_0.5_Å": "1 Zn", "bonds_broken": "1 In–O and 1 Zn–O", "bonds_made": "1 Zn–O"}, "saddle": {"its_unstable_mode_moves_most": "H", "hydrogen": [{"nearest_O_Å": 1.225, "next_O_Å": 1.28, "between_those_O_Å": 2.48, "nearest_O's_metals": "Zn at 2.14 Å (4 O), In at 2.14 Å (5 O), In at 2.33 Å (6 O), In at 2.48 Å (6 O)", "Bader_charge_e": 0.59}], "atoms_within_3.5_Å_of_the_moving_H_xyz": "H 0.00 0.00 0.00; O -1.00 -0.68 -0.16; O 0.82 0.95 0.23; In -1.20 1.37 1.20; In -0.04 -1.76 -1.75; O -1.41 2.06 -0.92; Zn 0.47 2.43 -1.29; O -0.83 -0.01 2.68; O 1.14 -0.26 -2.60; In 2.64 0.25 1.18; In -2.66 0.41 -1.39; O 1.15 -2.94 -0.41; Zn -2.44 -2.06 0.61; O -1.57 -0.53 -2.94; O 1.89 -1.36 2.50", "imaginary_wavenumber_cm⁻¹": 1176}, "end": {"hydrogen_is": "a hydroxyl", "hydrogen": [{"nearest_O_Å": 0.975, "next_O_Å": 2.08, "between_those_O_Å": 2.74, "nearest_O's_metals": "Zn at 2.09 Å (4 O), In at 2.18 Å (5 O), In at 2.52 Å (6 O), In at 2.59 Å (6 O)", "Bader_charge_e": 0.6}]}, "end_over_the_start_eV": {"r²SCAN": 0.64, "HSE06": 0.65, "DD-PBE0": 0.66, "HISS": 0.69, "HSE06, relaxed": 0.64}, "barrier_eV": {"r²SCAN": 1.33, "HSE06": 1.31, "DD-PBE0": 1.32, "HISS": 1.38, "HSE06, relaxed": 1.3}, "barrier's_range_across_methods": {"eV": 0.08, "percent_of_their_mean": 6}, "zero-point_change_eV": -0.13, "rates": {"100 °C": {"prefactor_THz": 3600.0, "log10_of_the_rate_per_second": {"r²SCAN": -2.3, "HSE06": -2.1, "DD-PBE0": -2.2, "HISS": -3.0, "HSE06, relaxed": -1.9}, "range_in_decades": 1.1, "H's_rate_over_D's": 6.4}, "250 °C": {"prefactor_THz": 800.0, "log10_of_the_rate_per_second": {"r²SCAN": 2.1, "HSE06": 2.3, "DD-PBE0": 2.2, "HISS": 1.6, "HSE06, relaxed": 2.4}, "range_in_decades": 0.8, "H's_rate_over_D's": 3.3}, "400 °C": {"prefactor_THz": 400.0, "log10_of_the_rate_per_second": {"r²SCAN": 4.7, "HSE06": 4.8, "DD-PBE0": 4.7, "HISS": 4.3, "HSE06, relaxed": 4.9}, "range_in_decades": 0.6, "H's_rate_over_D's": 2.5}}}], "notes": ["1 of the lowest hops didn't hold at the full cutoff."]}, {"charge": "−1", "start": {"hydrogen_is": "H on metal", "hydrogen": [{"nearest_O_Å": 2.594, "its_metals": "Zn at 1.91 Å (4 O), In at 2.01 Å (6 O), Zn at 2.06 Å (4 O)", "Bader_charge_e": -0.49}]}, "search": "22 relaxations at neighbouring places, 11 NEBs and 20 saddles", "ionising": "It can give electrons to the conduction band, as it becomes a hydroxyl. In r²SCAN the lowest such way found has its top 1.10 eV over the start. That is only an upper bound, and has no rate, since the band lies well over its true edge at this k-point.", "hops": "None with a converged saddle and its electrons trapped all the way was found within about 2.5 eV, which doesn't show that there is none."}], "note_on_the_runs": "A run of rough relaxations has up to four, with the time of all and the steps of the longest.", "run_times": ["rough r²SCAN relaxations of a search, in our DFT code, 7 runs (169 atoms): 303 to 625 s each on 4 vCPUs (AMD EPYC).", "rough r²SCAN bands, with their saddles and descents, in our DFT code, 32 runs (169 atoms): 86 to 1,447 s each on 8 vCPUs (AMD EPYC, Intel Xeon).", "r²SCAN saddle search and single point, in our DFT code, 4 runs (169 atoms): 293 to 1,530 s each on 8 vCPUs (AMD EPYC, Intel Xeon).", "single points in HSE06, DD-PBE0, HISS, with the search for lower states, in our DFT code, 4 runs (169 atoms): 38 to 45 s each on one H200.", "HSE06 saddle search and single point, in our DFT code (169 atoms): 49 s on one H100.", "r²SCAN relaxation and single point, in our DFT code, 3 runs (169 atoms): 211 to 229 s each on 8 vCPUs (AMD EPYC).", "single points in HSE06, DD-PBE0, HISS, with the search for lower states, in our DFT code, 2 runs (169 atoms): 38 to 56 s each on one H100.", "HSE06 relaxation and single point, in our DFT code (169 atoms): 23 s on one H100.", "the whole cell's rough r²SCAN force constants, by finite differences, in our DFT code, 4 runs (169 atoms): 180 to 243 s each on one H200.", "HSE06 saddle search and single point, in our DFT code, 2 runs (169 atoms): 28 s each on one H200.", "HSE06 relaxation and single point, in our DFT code, 2 runs (169 atoms): 20 to 22 s each on one H200.", "rough r²SCAN relaxations of a search, in our DFT code, 3 runs (169 atoms): 82 to 277 s each on 8 vCPUs (AMD EPYC).", "the whole cell's rough r²SCAN force constants, by finite differences, in our DFT code (169 atoms): 219 s on one H100.", "single points in r²SCAN, HSE06, DD-PBE0, HISS, with the search for lower states, in our DFT code, 2 runs (169 atoms): 46 to 47 s each on one H100."]}